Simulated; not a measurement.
{"material": "amorphous La₁O₁.₂₉N₀.₁₄ on InP", "family": "amorphous insulators on silicon, germanium and other cubic channels", "design": {"channel": "InP", "host": "La", "guest": null, "share": 0.3, "nitrogen": 0.1}, "what": "one periodic stack of amorphous La₁O₁.₂₉N₀.₁₄ and InP(001), with two interfaces", "formula": "In48La52N8O78P40", "method": "A stack is periodic, with two abrupt interfaces on InP(001), and has no native oxide, interlayer, hydrogen or fixed charge. Both of the channel's faces end in In. The insulator has just enough extra anions to take the electrons of the faces' cut bonds. The insulator was melted and quenched between the faces by the learned potential PET-MAD, with every mass set to 25 u, under restraints that keep the channel whole, its back bonds free of anions, the anions apart and the film unpolarised. Then r²SCAN relaxed it for up to about eight steps at one k-point, with the channel's inner planes held, and lined up the two sides by the potentials at their atoms. The insulator's edges are medians over 6 cells of the glass alone, which PET-MAD quenched and r²SCAN relaxed. They are from PBE0 with 1/ε∞ of exact exchange, in one snapshot of PET-MAD's zero-point and 300 K vibrations. The channel's edges are HSE06's at r²SCAN's lattice, with the valence edge raised as spin–orbit coupling raises r²SCAN's. The code is our DFT code, but for the channel's lattice and spin–orbit shift and the glass's ε∞, which are VASP's.", "check_against_measurements": {"summary": "This method failed its check, against internal photoemission from one group on 12 channels and photoemission from seven groups on silicon. Between channels, a change in the insulator's conduction edge over the channel's valence edge was 0.68 eV off (root mean square), where 0.5 was allowed and predicting no change gives 0.70. A change of insulator was 0.69 eV off for electrons, against 0.64, and 0.87 for holes, against 0.92. Without silica, both were about twice as far off as predicting no change. Against internal photoemission, the conduction edges of insulators other than silica lay 0.5 eV too low on silicon, on average, and 0.5 eV too high on germanium. Barriers for holes were 0.7 eV too high on average, and Al₂O₃'s and HfO₂'s on silicon 0.9 to 2.3 eV too high. Nine of the alloy channels weren't compared, SiGe among them. The channel's gap, which the barrier for electrons subtracts, is unchecked, as are the density, the permittivity and the bonds.", "properties": {}}, "caveats": ["The potential feels no long-range field, and it sets where the ions near the interface end up, and so the interface's dipole. Melting eight pairs again in r²SCAN moved their mean barriers by up to 0.7 eV, and the standard errors leave that out.", "A stack has a gap if r²SCAN gives it over 0.3 eV at its one k-point. The others are averaged in, and the mean is unsound if they are the majority.", "By our own rule, a cell is partly crystallised if its cations' strongest Bragg peak is over half a perfect crystal's. Glassy ones have 0.15 to 0.4 of it, and some lie between.", "The hybrid's gaps of these glasses can miss those of real films by about 2 eV either way. Silica's is 9.9 eV against a measured 8.9 (Afanas'ev and Stesmans, 2000)."], "this_stack": {"electron_barrier_ev": 2.1, "hole_barrier_ev": 0.489, "r2scan_gap_at_one_k_point_ev": 0.124}, "mean_of_all_stacks": {"electron_barrier_ev": 2.099, "hole_barrier_ev": 0.49, "percent_with_a_gap": 80.0}, "partly_crystallised": false, "strongest_bragg_peak_of_the_cations": 0.404, "mean_atom_of_the_channel_faces": {"bonds_to_insulator_anions": 1.812, "bonds_to_insulator_cations": 0.0, "bonds_along_the_face": 0.125, "share_with_under_four_bonds": 0.062}, "largest_force_left_ev_angstrom": 0.361, "quench_ps": 13.8, "structure_from_learned_potential": {"lattice_angstrom": [[11.81, 0.0, 0.0], [0.0, 11.81, 0.0], [0.0, 0.0, 35.353]], "sites_fractional": [["In", 0.0039, 0.9891, 0.4125], ["In", 0.2511, 0.2708, 0.428], ["In", 0.9744, 0.456, 0.4146], ["In", 0.291, 0.7827, 0.4197], ["In", 0.5176, 0.0108, 0.4276], ["In", 0.7325, 0.2226, 0.4252], ["In", 0.4773, 0.4894, 0.4149], ["In", 0.7754, 0.7704, 0.4184], ["P", 0.1272, 0.3643, 0.3767], ["P", 0.3734, 0.1273, 0.3855], ["P", 0.1422, 0.8741, 0.3758], ["P", 0.3713, 0.6292, 0.3756], ["P", 0.6261, 0.3703, 0.381], ["P", 0.8706, 0.123, 0.3779], ["P", 0.6283, 0.8784, 0.3797], ["P", 0.8764, 0.6182, 0.379], ["In", 0.9961, 0.2442, 0.3337], ["In", 0.2578, 0.0093, 0.3349], ["In", 0.0044, 0.7492, 0.3349], ["In", 0.2472, 0.4998, 0.3336], ["In", 0.4967, 0.2476, 0.3368], ["In", 0.7493, 0.9996, 0.334], ["In", 0.5043, 0.7525, 0.3346], ["In", 0.7458, 0.497, 0.3349], ["P", 0.125, 0.125, 0.2923], ["P", 0.375, 0.375, 0.2923], ["P", 0.125, 0.625, 0.2923], ["P", 0.375, 0.875, 0.2923], ["P", 0.625, 0.125, 0.2923], ["P", 0.875, 0.375, 0.2923], ["P", 0.625, 0.625, 0.2923], ["P", 0.875, 0.875, 0.2923], ["In", 0.0, 0.0, 0.2505], ["In", 0.25, 0.25, 0.2505], ["In", 0.0, 0.5, 0.2505], ["In", 0.25, 0.75, 0.2505], ["In", 0.5, 0.0, 0.2505], ["In", 0.75, 0.25, 0.2505], ["In", 0.5, 0.5, 0.2505], ["In", 0.75, 0.75, 0.2505], ["P", 0.125, 0.375, 0.2088], ["P", 0.375, 0.125, 0.2088], ["P", 0.125, 0.875, 0.2088], ["P", 0.375, 0.625, 0.2088], ["P", 0.625, 0.375, 0.2088], ["P", 0.875, 0.125, 0.2088], ["P", 0.625, 0.875, 0.2088], ["P", 0.875, 0.625, 0.2088], ["In", 0.0, 0.25, 0.167], ["In", 0.25, 0.0, 0.167], ["In", 0.0, 0.75, 0.167], ["In", 0.25, 0.5, 0.167], ["In", 0.5, 0.25, 0.167], ["In", 0.75, 0.0, 0.167], ["In", 0.5, 0.75, 0.167], ["In", 0.75, 0.5, 0.167], ["P", 0.125, 0.125, 0.1253], ["P", 0.375, 0.375, 0.1253], ["P", 0.125, 0.625, 0.1253], ["P", 0.375, 0.875, 0.1253], ["P", 0.625, 0.125, 0.1253], ["P", 0.875, 0.375, 0.1253], ["P", 0.625, 0.625, 0.1253], ["P", 0.875, 0.875, 0.1253], ["In", 0.9991, 0.9987, 0.082], ["In", 0.2584, 0.2453, 0.0835], ["In", 0.0028, 0.4951, 0.0817], ["In", 0.2529, 0.7492, 0.0835], ["In", 0.5031, 0.9965, 0.0833], ["In", 0.7562, 0.2473, 0.0826], ["In", 0.4983, 0.4988, 0.0827], ["In", 0.7541, 0.75, 0.0832], ["P", 0.1355, 0.3683, 0.0409], ["P", 0.374, 0.1101, 0.0407], ["P", 0.1305, 0.8722, 0.0413], ["P", 0.3802, 0.6295, 0.0384], ["P", 0.6221, 0.3675, 0.0408], ["P", 0.8901, 0.1367, 0.0384], ["P", 0.6404, 0.8839, 0.0395], ["P", 0.8752, 0.6266, 0.0387], ["In", 0.0856, 0.1892, 0.9986], ["In", 0.2382, 0.9982, 0.9914], ["In", 0.0314, 0.7288, 0.9992], ["In", 0.2356, 0.5123, 0.9996], ["In", 0.514, 0.2172, 0.0007], ["In", 0.7549, 0.0271, 0.9973], ["In", 0.5281, 0.7472, 0.0004], ["In", 0.7335, 0.5075, 0.002], ["La", 0.8499, 0.9736, 0.6825], ["La", 0.55, 0.88, 0.6616], ["O", 0.4389, 0.0291, 0.6391], ["La", 0.154, 0.1135, 0.5148], ["N", 0.5198, 0.1748, 0.5645], ["O", 0.5458, 0.4327, 0.6119], ["La", 0.9606, 0.3374, 0.506], ["La", 0.0244, 0.8956, 0.5948], ["O", 0.4699, 0.4535, 0.8869], ["O", 0.553, 0.6925, 0.7887], ["O", 0.1747, 0.2914, 0.4833], ["O", 0.4732, 0.1188, 0.7602], ["O", 0.3443, 0.4316, 0.5398], ["La", 0.3417, 0.9751, 0.7441], ["La", 0.7827, 0.3275, 0.8304], ["O", 0.7957, 0.934, 0.8647], ["La", 0.2396, 0.522, 0.4877], ["La", 0.6115, 0.3508, 0.9185], ["O", 0.1059, 0.2743, 0.9461], ["O", 0.97, 0.6309, 0.7561], ["O", 0.6199, 0.6167, 0.969], ["La", 0.3865, 0.943, 0.9096], ["La", 0.2316, 0.8171, 0.5205], ["O", 0.6416, 0.1382, 0.9669], ["O", 0.4656, 0.8137, 0.9503], ["O", 0.9783, 0.9828, 0.7401], ["O", 0.2392, 0.1257, 0.7181], ["O", 0.4637, 0.8302, 0.7169], ["O", 0.8037, 0.7852, 0.8035], ["O", 0.3059, 0.0031, 0.5149], ["O", 0.7605, 0.5274, 0.787], ["N", 0.0664, 0.9265, 0.8488], ["La", 0.7145, 0.4958, 0.4747], ["O", 0.8244, 0.5892, 0.6016], ["La", 0.2933, 0.328, 0.9163], ["O", 0.6686, 0.0573, 0.6833], ["La", 0.916, 0.9684, 0.8063], ["O", 0.7594, 0.2791, 0.6162], ["O", 0.8913, 0.2456, 0.7101], ["O", 0.751, 0.8385, 0.6361], ["La", 0.47, 0.306, 0.5102], ["O", 0.0426, 0.3738, 0.5695], ["La", 0.5481, 0.7512, 0.4925], ["O", 0.9704, 0.4701, 0.6745], ["La", 0.2069, 0.0769, 0.653], ["O", 0.3856, 0.6991, 0.5272], ["O", 0.3684, 0.3918, 0.45], ["La", 0.6818, 0.1274, 0.5267], ["La", 0.9378, 0.2798, 0.6465], ["O", 0.9258, 0.6728, 0.8917], ["O", 0.0659, 0.9432, 0.5324], ["O", 0.1172, 0.6384, 0.532], ["N", 0.6553, 0.3514, 0.5157], ["O", 0.8704, 0.5121, 0.5209], ["La", 0.0305, 0.5731, 0.5848], ["O", 0.5434, 0.9818, 0.8743], ["O", 0.8513, 0.3561, 0.4467], ["La", 0.7523, 0.616, 0.9128], ["La", 0.3714, 0.6597, 0.7462], ["La", 0.4433, 0.6345, 0.9176], ["O", 0.4589, 0.7202, 0.6303], ["O", 0.1419, 0.2793, 0.6505], ["La", 0.4695, 0.1541, 0.8314], ["O", 0.6025, 0.6856, 0.877], ["O", 0.4273, 0.862, 0.4498], ["La", 0.6395, 0.1873, 0.7357], ["La", 0.2245, 0.341, 0.5893], ["O", 0.3144, 0.9911, 0.8164], ["La", 0.5503, 0.5108, 0.8227], ["La", 0.2175, 0.8061, 0.8302], ["La", 0.7146, 0.4415, 0.5736], ["O", 0.3839, 0.4848, 0.7108], ["N", 0.7321, 0.1172, 0.8068], ["O", 0.2064, 0.6541, 0.7023], ["La", 0.954, 0.8815, 0.9051], ["N", 0.5639, 0.3294, 0.7908], ["La", 0.5455, 0.4874, 0.6738], ["O", 0.1346, 0.4256, 0.8844], ["La", 0.1825, 0.4647, 0.6828], ["La", 0.3909, 0.3284, 0.7572], ["La", 0.1348, 0.6286, 0.9102], ["La", 0.9656, 0.3633, 0.9173], ["La", 0.3975, 0.0222, 0.5727], ["O", 0.2181, 0.8666, 0.5911], ["N", 0.6268, 0.1189, 0.4606], ["O", 0.6569, 0.9135, 0.5347], ["O", 0.6136, 0.6191, 0.5496], ["La", 0.177, 0.11, 0.8423], ["O", 0.7064, 0.575, 0.697], ["O", 0.9973, 0.0506, 0.6427], ["O", 0.7925, 0.4483, 0.9492], ["N", 0.2269, 0.532, 0.6193], ["La", 0.731, 0.7655, 0.5731], ["O", 0.1104, 0.3816, 0.7482], ["O", 0.0391, 0.0588, 0.4644], ["La", 0.9214, 0.4471, 0.7419], ["O", 0.0223, 0.1433, 0.8032], ["O", 0.8266, 0.9709, 0.9472], ["La", 0.7173, 0.0762, 0.9013], ["O", 0.9138, 0.8566, 0.4434], ["O", 0.5549, 0.2987, 0.6917], ["O", 0.0868, 0.5756, 0.9749], ["O", 0.3292, 0.1364, 0.8877], ["O", 0.9065, 0.7893, 0.5467], ["O", 0.2375, 0.1375, 0.5842], ["O", 0.2009, 0.899, 0.6836], ["O", 0.2872, 0.2637, 0.8136], ["La", 0.86, 0.6509, 0.6616], ["O", 0.7506, 0.7024, 0.4736], ["La", 0.8973, 0.9617, 0.5003], ["La", 0.9222, 0.625, 0.8224], ["O", 0.8608, 0.7953, 0.7076], ["O", 0.1213, 0.6298, 0.8378], ["La", 0.2539, 0.74, 0.6424], ["O", 0.8519, 0.2384, 0.888], ["N", 0.6733, 0.0393, 0.8017], ["O", 0.07, 0.7911, 0.9457], ["O", 0.3084, 0.7584, 0.8895], ["O", 0.2937, 0.5228, 0.9429], ["O", 0.6144, 0.2266, 0.8711], ["La", 0.4312, 0.5829, 0.5784], ["La", 0.9633, 0.6707, 0.49], ["La", 0.5843, 0.2028, 0.6311], ["O", 0.5353, 0.5738, 0.4631], ["O", 0.2374, 0.8028, 0.7652], ["La", 0.6316, 0.834, 0.8364], ["O", 0.2007, 0.7107, 0.4643], ["O", 0.8864, 0.1504, 0.5235], ["O", 0.033, 0.7309, 0.6309], ["La", 0.7245, 0.6889, 0.7518], ["O", 0.0468, 0.5023, 0.4671], ["O", 0.9577, 0.4265, 0.815], ["La", 0.0739, 0.79, 0.7247], ["La", 0.0598, 0.1738, 0.7412], ["La", 0.1644, 0.4388, 0.8154], ["O", 0.4502, 0.3052, 0.9548], ["O", 0.3578, 0.51, 0.7926], ["O", 0.7238, 0.4666, 0.8708]]}, "structure_after_r2scan": {"lattice_angstrom": [[11.81, 0.0, 0.0], [0.0, 11.81, 0.0], [0.0, 0.0, 35.353]], "sites_fractional": [["In", 0.002, 0.9811, 0.4147], ["In", 0.2406, 0.27, 0.427], ["In", 0.9663, 0.4587, 0.413], ["In", 0.2971, 0.7845, 0.419], ["In", 0.5176, 0.0162, 0.4253], ["In", 0.7317, 0.2225, 0.4226], ["In", 0.4643, 0.4855, 0.4144], ["In", 0.7675, 0.7715, 0.4176], ["P", 0.1215, 0.3668, 0.3757], ["P", 0.3662, 0.1292, 0.3849], ["P", 0.1396, 0.8693, 0.3764], ["P", 0.3697, 0.6298, 0.3738], ["P", 0.6205, 0.3717, 0.3804], ["P", 0.8734, 0.119, 0.3783], ["P", 0.6264, 0.8816, 0.3779], ["P", 0.87, 0.6207, 0.3775], ["In", 0.9945, 0.2423, 0.3339], ["In", 0.2541, 0.0063, 0.3356], ["In", 0.0021, 0.7469, 0.3353], ["In", 0.2452, 0.4991, 0.3336], ["In", 0.4936, 0.2463, 0.3371], ["In", 0.7507, 1.0, 0.334], ["In", 0.5051, 0.7524, 0.3344], ["In", 0.7431, 0.4959, 0.3349], ["P", 0.125, 0.125, 0.2923], ["P", 0.375, 0.375, 0.2923], ["P", 0.125, 0.625, 0.2923], ["P", 0.375, 0.875, 0.2923], ["P", 0.625, 0.125, 0.2923], ["P", 0.875, 0.375, 0.2923], ["P", 0.625, 0.625, 0.2923], ["P", 0.875, 0.875, 0.2923], ["In", 0.0, 0.0, 0.2505], ["In", 0.25, 0.25, 0.2505], ["In", 0.0, 0.5, 0.2505], ["In", 0.25, 0.75, 0.2505], ["In", 0.5, 0.0, 0.2505], ["In", 0.75, 0.25, 0.2505], ["In", 0.5, 0.5, 0.2505], ["In", 0.75, 0.75, 0.2505], ["P", 0.125, 0.375, 0.2088], ["P", 0.375, 0.125, 0.2088], ["P", 0.125, 0.875, 0.2088], ["P", 0.375, 0.625, 0.2088], ["P", 0.625, 0.375, 0.2088], ["P", 0.875, 0.125, 0.2088], ["P", 0.625, 0.875, 0.2088], ["P", 0.875, 0.625, 0.2088], ["In", 0.0, 0.25, 0.167], ["In", 0.25, 0.0, 0.167], ["In", 0.0, 0.75, 0.167], ["In", 0.25, 0.5, 0.167], ["In", 0.5, 0.25, 0.167], ["In", 0.75, 0.0, 0.167], ["In", 0.5, 0.75, 0.167], ["In", 0.75, 0.5, 0.167], ["P", 0.125, 0.125, 0.1253], ["P", 0.375, 0.375, 0.1253], ["P", 0.125, 0.625, 0.1253], ["P", 0.375, 0.875, 0.1253], ["P", 0.625, 0.125, 0.1253], ["P", 0.875, 0.375, 0.1253], ["P", 0.625, 0.625, 0.1253], ["P", 0.875, 0.875, 0.1253], ["In", 0.9958, 0.0003, 0.0815], ["In", 0.2552, 0.2492, 0.0832], ["In", 0.0002, 0.4973, 0.081], ["In", 0.2499, 0.7511, 0.0829], ["In", 0.4996, 0.9999, 0.0828], ["In", 0.7516, 0.2504, 0.0823], ["In", 0.4938, 0.5023, 0.0822], ["In", 0.7509, 0.7521, 0.0825], ["P", 0.13, 0.3694, 0.04], ["P", 0.3667, 0.1123, 0.041], ["P", 0.1246, 0.8723, 0.0413], ["P", 0.3752, 0.6324, 0.0373], ["P", 0.6127, 0.3671, 0.0409], ["P", 0.8824, 0.138, 0.0379], ["P", 0.633, 0.8843, 0.0392], ["P", 0.8677, 0.6258, 0.038], ["In", 0.0809, 0.1806, 0.0022], ["In", 0.236, 0.9952, 0.9911], ["In", 0.0239, 0.7292, 0.9992], ["In", 0.2296, 0.516, 0.9985], ["In", 0.5028, 0.2203, 0.9997], ["In", 0.742, 0.0296, 0.9975], ["In", 0.5183, 0.7538, 0.9981], ["In", 0.7171, 0.5112, 0.0021], ["La", 0.8364, 0.9966, 0.6853], ["La", 0.5334, 0.8898, 0.6659], ["O", 0.405, 0.019, 0.6418], ["La", 0.144, 0.1233, 0.5179], ["N", 0.5113, 0.1728, 0.5649], ["O", 0.5331, 0.4501, 0.6107], ["La", 0.9552, 0.3455, 0.5058], ["La", 0.0083, 0.906, 0.6006], ["O", 0.4957, 0.4691, 0.8842], ["O", 0.5345, 0.6883, 0.7857], ["O", 0.1587, 0.2964, 0.4799], ["O", 0.4426, 0.1089, 0.764], ["O", 0.3353, 0.4487, 0.5391], ["La", 0.3069, 0.9783, 0.7463], ["La", 0.8047, 0.2896, 0.832], ["O", 0.7704, 0.9365, 0.8645], ["La", 0.2241, 0.5205, 0.4868], ["La", 0.6056, 0.3463, 0.9164], ["O", 0.0926, 0.2636, 0.9482], ["O", 0.931, 0.6358, 0.7469], ["O", 0.6073, 0.62, 0.9686], ["La", 0.3655, 0.9396, 0.9086], ["La", 0.2135, 0.8244, 0.5234], ["O", 0.6271, 0.1372, 0.9666], ["O", 0.4577, 0.8151, 0.947], ["O", 0.9713, 0.9911, 0.7434], ["O", 0.2235, 0.147, 0.7203], ["O", 0.4253, 0.8358, 0.7153], ["O", 0.7893, 0.7726, 0.8067], ["O", 0.2912, 0.0085, 0.516], ["O", 0.7351, 0.5221, 0.7824], ["N", 0.0434, 0.9342, 0.8524], ["La", 0.698, 0.4894, 0.4718], ["O", 0.8182, 0.605, 0.6002], ["La", 0.2661, 0.3177, 0.9217], ["O", 0.6503, 0.0646, 0.6781], ["La", 0.8886, 0.9686, 0.8084], ["O", 0.7537, 0.2902, 0.6125], ["O", 0.8887, 0.2425, 0.7075], ["O", 0.7666, 0.8551, 0.6317], ["La", 0.4547, 0.3115, 0.5141], ["O", 0.0475, 0.3866, 0.5665], ["La", 0.531, 0.745, 0.4912], ["O", 0.9561, 0.4757, 0.6708], ["La", 0.1995, 0.0932, 0.6555], ["O", 0.3918, 0.7575, 0.5373], ["O", 0.3581, 0.3874, 0.4486], ["La", 0.6764, 0.1444, 0.525], ["La", 0.9332, 0.2849, 0.6443], ["O", 0.9079, 0.6754, 0.8941], ["O", 0.0505, 0.9668, 0.5403], ["O", 0.1093, 0.6403, 0.5296], ["N", 0.6378, 0.36, 0.5153], ["O", 0.8483, 0.5118, 0.5179], ["La", 0.0364, 0.5882, 0.588], ["O", 0.5173, 0.9861, 0.8699], ["O", 0.8445, 0.3582, 0.4438], ["La", 0.7351, 0.6132, 0.9122], ["La", 0.3487, 0.6611, 0.7494], ["La", 0.4328, 0.635, 0.9152], ["O", 0.4545, 0.7309, 0.6327], ["O", 0.1393, 0.293, 0.6495], ["La", 0.4393, 0.1587, 0.8311], ["O", 0.5941, 0.6969, 0.8761], ["O", 0.4344, 0.8671, 0.4453], ["La", 0.6048, 0.1909, 0.7403], ["La", 0.2251, 0.3544, 0.5909], ["O", 0.2772, 0.9956, 0.8189], ["La", 0.5501, 0.4975, 0.8164], ["La", 0.1863, 0.8107, 0.832], ["La", 0.7041, 0.4592, 0.5733], ["O", 0.362, 0.4923, 0.7101], ["N", 0.7286, 0.1147, 0.7963], ["O", 0.1866, 0.666, 0.7032], ["La", 0.9319, 0.8796, 0.9074], ["N", 0.5194, 0.326, 0.7848], ["La", 0.5272, 0.4922, 0.6744], ["O", 0.1048, 0.4185, 0.8861], ["La", 0.1618, 0.4786, 0.6835], ["La", 0.3447, 0.3258, 0.7537], ["La", 0.1163, 0.6262, 0.9102], ["La", 0.9445, 0.3581, 0.9239], ["La", 0.3833, 0.0235, 0.5742], ["O", 0.2, 0.8655, 0.5936], ["N", 0.6249, 0.1228, 0.4578], ["O", 0.7041, 0.9407, 0.5321], ["O", 0.6028, 0.6336, 0.5484], ["La", 0.1429, 0.1154, 0.8466], ["O", 0.6909, 0.5829, 0.6947], ["O", 0.9858, 0.0697, 0.6436], ["O", 0.7717, 0.4433, 0.9502], ["N", 0.2183, 0.5476, 0.618], ["La", 0.7284, 0.7793, 0.5722], ["O", 0.1003, 0.3888, 0.7449], ["O", 0.0505, 0.0451, 0.4653], ["La", 0.8958, 0.4503, 0.7389], ["O", 0.9762, 0.1625, 0.8094], ["O", 0.8009, 0.9646, 0.9471], ["La", 0.6881, 0.0691, 0.9018], ["O", 0.9033, 0.8538, 0.4445], ["O", 0.5362, 0.3023, 0.6872], ["O", 0.077, 0.5746, 0.9754], ["O", 0.3066, 0.1464, 0.887], ["O", 0.9074, 0.789, 0.5458], ["O", 0.2343, 0.1491, 0.5843], ["O", 0.1784, 0.9161, 0.6869], ["O", 0.2464, 0.2599, 0.8102], ["La", 0.8454, 0.6661, 0.6614], ["O", 0.7314, 0.6964, 0.4699], ["La", 0.8901, 0.9676, 0.5026], ["La", 0.8864, 0.6041, 0.8269], ["O", 0.8252, 0.8174, 0.7083], ["O", 0.0904, 0.629, 0.838], ["La", 0.2503, 0.7629, 0.6485], ["O", 0.8384, 0.2276, 0.893], ["N", 0.6892, 0.031, 0.7808], ["O", 0.0585, 0.7911, 0.9455], ["O", 0.2913, 0.756, 0.888], ["O", 0.2821, 0.5198, 0.9406], ["O", 0.6071, 0.2269, 0.8662], ["La", 0.4203, 0.6054, 0.5805], ["La", 0.9382, 0.6691, 0.4924], ["La", 0.5846, 0.2104, 0.6307], ["O", 0.5137, 0.5702, 0.4632], ["O", 0.2086, 0.8037, 0.7675], ["La", 0.6139, 0.836, 0.8338], ["O", 0.238, 0.7092, 0.467], ["O", 0.8798, 0.1659, 0.5184], ["O", 0.0237, 0.7407, 0.6375], ["La", 0.7145, 0.6948, 0.7506], ["O", 0.0333, 0.5123, 0.4644], ["O", 0.9418, 0.4201, 0.8064], ["La", 0.0488, 0.7966, 0.7255], ["La", 0.0423, 0.186, 0.7465], ["La", 0.1443, 0.4422, 0.8158], ["O", 0.441, 0.3039, 0.9524], ["O", 0.3251, 0.5089, 0.7921], ["O", 0.7605, 0.4697, 0.8668]]}, "definitions": "The barrier for holes is the channel's valence edge less the insulator's, and that for electrons is the insulator's conduction edge less the channel's. By our own rule, the glass's valence edge passes over one filled level for every 20 anions, which in oxides usually puts it 0.2 to 0.7 eV under the highest, and with nitrogen can put it further. Its conduction edge passes over up to as many empty levels that are spread over fewer than ten atoms.", "run_times": ["r²SCAN and HSE06 on the channel's crystal in our DFT code (8 atoms): 28 s on 16 vCPUs (AMD EPYC).", "melt, quench and vibrations of the glass with PET-MAD, 6 runs (90 atoms): 1,530 to 3,086 s each on 4 vCPUs (AMD EPYC).", "r²SCAN relaxation of the glass in our DFT code, 6 runs (90 atoms): 169 to 448 s each on 16 vCPUs (AMD EPYC, Intel Xeon).", "levels of the glass in our DFT code, once with HSE06 and twice with dielectric-dependent PBE0, 6 runs (90 atoms): 265 to 980 s each on 16 vCPUs (AMD EPYC, Intel Xeon).", "melt and quench of the insulator on the channel with PET-MAD, 10 runs (226 atoms): 437 to 1,526 s each on 16 vCPUs (AMD EPYC, Intel Xeon).", "r²SCAN relaxation of the stack in our DFT code, 10 runs (226 atoms): 283 to 969 s each on 16 vCPUs (AMD EPYC, Intel Xeon)."]}